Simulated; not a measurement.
{"formula": "SrCu2O3", "space_group": "Cmmm", "property": "thermal expansion", "method": {"name": "the quasi-harmonic approximation to first order (Grüneisen's relation), by finite displacements in r²SCAN", "program": "The DFT code for the forces and stresses, with our own scripts for the phonons and their sums", "known_error": "In our test of r²SCAN on 31 insulators without moments, mostly simple and all bonded in three dimensions, the mean coefficient near 300 K was typically 9% from the measured one, and nine in ten were within 20%, while the seven whose axes were compared, all uniaxial, were typically 1 × 10⁻⁶/K off along an axis and 4 at worst, which a crystal that expands more may exceed."}, "notes": ["The phonons are frozen waves at 4 special wavevectors, in supercells of up to 72 atoms, with the crystal pulled and pushed by up to 0.8%.", "The modes and the stiffness are kept as at 0 K, so above 300 K a real crystal's coefficient usually rises further than these do.", "The full quasi-harmonic approximation, which lets the crystal soften as it swells, tends to overshoot in insulators. Here the full approximation takes each frequency as a straight line in the strain. In our test on seven cubic crystals, a fifth to a third of its rise over the first-order value came from that simplification.", "The listed modes are at the volume of 0 K, and their Grüneisen parameters are for pressure from all sides. A single mode's is less sure than a group's, above all at a low frequency.", "Left out are defects, melting and other changes of phase, and any anharmonicity beyond the modes' shift with strain.", "The spins are held in their order of 0 K at every temperature, so the change of volume as that order is lost, as in Invar, is left out too, as is their heat capacity.", "Heat's excitation of an ion's low-lying d or f levels isn't calculated, so where such levels are unequally filled the axes can be far off.", "A mean coefficient is over the directions, and at one temperature unless a range is named. The bulk moduli are Reuss's bound. Those at 0 and 300 K are the static lattice's at those temperatures' volumes, so they have only the softening that comes from swelling. The modes are grouped by frequency, and their Grüneisen parameters are weighted by heat capacity. Those, the thermal pressures and any compliances are at the volume of 0 K with zero-point motion, and the mean coefficient is the thermal pressure over three times the modulus there.", "Wavevectors q are in the reciprocal axes of the conventional cell.", "The remaining notes are on the crystal's structure and ground state.", "The measured crystal that matches it was made under high pressure, and may be only metastable at normal pressure.", "r²SCAN can choose the wrong magnetic order, or give one to a crystal that really has none."], "caution": "Some of these results are doubtful; see the notes after them.", "values": {"mean_linear_expansion_at_300_K_1e-6_per_K": 11.5, "expansion_by_axis_at_300_K_1e-6_per_K": {"a": 8.8, "b": 2.3, "c": 23}, "thermal_pressure_by_axis_at_300_K_MPa_per_K": {"a": 3.5, "b": 2.9, "c": 2.9}, "compliances_at_0_K_per_TPa": {"S11": 4.72, "S22": 4.56, "S33": 9.78, "S12": -2.19, "S13": -0.5, "S23": -1.1}, "mean_linear_expansion_by_temperature_1e-6_per_K": {"100 K": 5.8, "200 K": 9.9, "300 K": 11.5, "400 K": 12.3, "500 K": 12.7, "700 K": 13.0, "1000 K": null, "1300 K": null}, "mean_linear_expansion_from_300_to_1000_K_1e-6_per_K": null, "fully_quasi_harmonic_expansion_at_300_K_1e-6_per_K": 12.1, "mean_gruneisen_parameter_at_300_K": 1.15, "mean_frequency_by_third_of_the_modes_cm-1": {"lowest": 125, "middle": 241, "highest": 487}, "gruneisen_parameter_by_third_of_the_modes": {"lowest": 1.1, "middle": 1.2, "highest": 1.0}, "part_of_mean_expansion_by_third_of_the_modes_1e-6_per_K": {"lowest": 4.4, "middle": 4.5, "highest": 2.7}, "thermal_pressure_at_300_K_MPa_per_K": 3.0, "zero_point_swelling_percent_of_volume": 0.76, "volume_at_300_K_Å3_per_atom": 13.38, "density_at_300_K_g_per_cm3": 5.43, "static_bulk_modulus_GPa": 90, "bulk_modulus_at_0_K_GPa": 87, "bulk_modulus_at_300_K_GPa": 85, "heat_capacity_at_constant_pressure_at_300_K_J_per_K_mol_atoms": 21.1, "specific_heat_at_300_K_J_per_g_K": 0.482, "calculated_wavevectors": [{"at": "q = (1/6, 0, 1/6)", "percent_of_zone": 44.4, "modes_as_cm-1_and_gruneisen_parameter": [[63, 1.1], [66, 0.3], [86, 0.4], [89, 0.8], [102, 1.5], [114, 1.6], [123, 2.1], [138, -0.1], [144, 1.2], [145, 2.2], [158, 1.7], [162, 1.5], [168, 1.1], [191, 3.01], [192, 1.85], [210, 1.32], [210, 0.94], [235, 0.44], [236, 1.76], [243, 1.36], [247, 0.49], [270, 0.22], [286, 1.03], [290, 0.76], [315, 1.73], [336, 1.42], [432, 1.23], [478, 0.98], [494, 1.06], [509, 0.99], [527, 0.88], [540, 0.85], [545, 0.86], [582, 0.78], [603, 0.62], [624, 0.56]]}, {"at": "q = (1/2, 0, 1/6)", "percent_of_zone": 22.2, "modes_as_cm-1_and_gruneisen_parameter": [[108, 0.7], [109, 0.7], [114, 1.6], [115, 1.6], [129, 2.1], [129, 2.1], [133, 0.9], [133, 0.9], [158, 1.8], [159, 1.8], [182, 0.62], [186, 0.59], [189, 2.3], [189, 2.29], [212, 0.34], [213, 0.33], [218, 1.79], [220, 1.77], [246, 1.51], [246, 1.5], [281, 1.08], [286, 0.99], [287, 1.07], [290, 0.97], [327, 1.52], [328, 1.5], [390, 1.23], [390, 1.24], [435, 1.09], [437, 1.08], [523, 0.8], [525, 0.79], [553, 0.78], [556, 0.77], [597, 0.6], [599, 0.6]]}, {"at": "q = (1/6, 0, 1/2)", "percent_of_zone": 22.2, "modes_as_cm-1_and_gruneisen_parameter": [[65, -1.1], [91, 1.0], [93, 0.2], [101, -0.4], [114, 1.5], [129, 1.3], [133, 1.8], [136, 1.6], [140, 2.5], [150, 0.4], [151, 0.7], [164, 1.7], [187, 1.65], [197, 2.26], [231, 0.43], [242, 1.31], [243, 0.44], [247, 1.1], [250, 2.2], [257, 1.58], [289, 0.57], [293, 0.48], [306, 1.75], [316, 1.77], [318, 1.68], [340, 0.99], [431, 1.23], [470, 1.06], [478, 1.0], [495, 0.87], [524, 0.87], [535, 0.85], [541, 0.84], [560, 0.8], [598, 0.61], [617, 0.57]]}, {"at": "q = (1/2, 0, 1/2)", "percent_of_zone": 11.1, "modes_as_cm-1_and_gruneisen_parameter": [[98, -0.8], [98, -0.8], [114, 1.3], [114, 1.3], [135, 0.7], [135, 0.7], [164, 1.8], [164, 1.8], [169, 2.2], [169, 2.2], [182, 0.58], [186, 0.57], [204, 2.12], [207, 2.11], [234, 2.45], [235, 2.45], [243, 0.93], [243, 0.91], [275, 1.15], [275, 1.16], [276, 0.94], [279, 1.09], [280, 0.92], [284, 1.09], [298, 1.34], [299, 1.28], [389, 1.23], [389, 1.24], [422, 1.05], [424, 1.04], [525, 0.8], [527, 0.8], [534, 0.72], [537, 0.72], [593, 0.58], [595, 0.58]]}]}, "structure": {"cell": {"a": 3.92, "b": 11.526, "c": 3.504}, "sites": [["Sr", "2a", 0, 0, 0], ["Cu", "4j", 0, 0.3347, 0.5], ["O", "2c", 0.5, 0, 0.5], ["O", "4j", 0, 0.1703, 0.5]], "relaxed_in": "r²SCAN", "starting_structure": "a calculated one from the Materials Project"}, "ground_state": {"method": "r²SCAN", "program": "dft", "energy_above_hull_meV_per_atom": 8, "magnetic_order": "antiferromagnetic"}, "notes_on_the_results": {"notes": ["As a check, a set that samples the zone more coarsely (one special wavevector, in a supercell of 48 atoms) gives a mean coefficient of 11.7 × 10⁻⁶/K and a mean Grüneisen parameter of 1.17, both at 300 K. Along an axis the two sets' coefficients differ by up to 0.4 × 10⁻⁶/K. Both sets were chosen by the learned potential PET-OMat, which gives 11.1 × 10⁻⁶/K for the mean coefficient at 300 K, on a structure that the potential relaxed and DFT didn't.", "By 1000 K its length along an axis has changed by over 1.7%, beyond which this first-order theory isn't trusted. At face value, and if the crystal stays solid, its mean coefficients in 10⁻⁶/K are 13.2 at 1000 K, 13.3 at 1300 K and an average of 12.8 from 300 to 1000 K, none of which is counted as a result.", "In the coarser set of wavevectors, the Grüneisen parameters of the groups of modes differ by up to 0.13, and their mean frequencies by up to 2%.", "Modes with a negative Grüneisen parameter cancel 2% of what the rest adds to the mean coefficient. In the coarser set that share is 0%.", "In DFT the crystal has no imaginary mode at the wavevectors that were calculated for these numbers, near the volume that zero-point motion gives it. It is stable throughout the zone in the learned potential PET-OMat, on a structure that the potential relaxed and DFT didn't.", "The modes are counted in a larger cell than the crystal's primitive one, so each listed wavevector also has those that are folded onto it.", "A separate calculation of its harmonic spectrum, by frozen waves, found no imaginary mode at its own wavevectors.", "The remaining notes are on the crystal's structure and ground state.", "The crystal's relaxation began in space group Pmmn with 12 atoms in the primitive cell, and ended within 0.03 Å of the higher symmetry of space group Cmmm.", "Without a U, the gap in r²SCAN of a compound with moments on an open d shell can be several times too narrow."]}, "run_times": {"this_property": ["The learned potential PET-OMat, relaxation, and quasi-harmonic phonons in supercells (12-atom unit cell): 2.1 min on 4 vCPUs (AMD EPYC).", "r²SCAN single point (24 atoms, 72 k-points, spin-polarised): 14 s on 16 vCPUs (AMD EPYC).", "r²SCAN single point, 243 runs (spin-polarised): from 6 s (24 atoms, 72 k-points) to 3.7 min (72 atoms, 32 k-points) on 16 vCPUs (AMD EPYC), summing to 7.0 h.", "Together these used 112 vCPU-hours."]}}